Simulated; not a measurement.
{"formula": "Ba3GdRu2O9", "space_group": "P6_3/mmc", "property": "Mössbauer parameters", "of": {"nucleus": "155Gd"}, "method": {"name": "r²SCAN", "program": "dft", "known_error": "In our tests its isomer shifts missed 17 measured ones by 0.02 mm/s on average, of a range of 0.7."}, "notes": ["The parameters are for atoms at rest. Velocities are for the γ ray of 86.5 keV. The coupling is eQVzz, for the ground level's tabulated quadrupole moment Q of +1270 mb (Stone, IAEA, INDC(NDS)-0833, 2021).", "The isomer shift is against a source in SmPd₃, from the density at the nucleus by a straight line that is fitted to the measured shifts of 17 sites. Thirteen of those sites are in closely related silicides, and none is in an oxide. In our tests on three metals, Vzz was 0.4 to 1.6 times the measured one.", "Spin–orbit coupling is left out, which can move the gradients at and beside Gd. In our tests it moved some heavy elements' by next to nothing, and Bi's in Bi₂Se₃ by over half.", "The gradients are those of the magnetic state, whose order, uneven filling of the orbitals or slight distortion can give a site a gradient or an asymmetry that the structure's symmetry forbids.", "The remaining notes are on the crystal's structure and ground state.", "r²SCAN can choose the wrong magnetic order, or give one to a crystal that really has none."], "caution": "The crystal's structure or ground state is in some doubt; see the notes after the results.", "structure": {"cell": {"a": 5.931, "c": 14.608}, "sites": [["Ba", "2b", 0, 0, 0.25], ["Ba", "4f", "1/3", "2/3", 0.1007], ["Gd", "2a", 0, 0, 0], ["Ru", "4f", "1/3", "2/3", 0.6626], ["O", "6h", 0.5111, 0.0222, 0.25], ["O", "12k", 0.1764, 0.3528, 0.5904]], "relaxed_in": "r²SCAN", "starting_structure": "a measured one from the Crystallography Open Database"}, "values": {"sites": {"Gd": {"isomer_shift_mm_per_s": 0.46, "quadrupole_coupling_mm_per_s": -0.51, "Vzz_1e21_V_per_m2": -1.15, "asymmetry": 0.12, "Vzz_axis": "at 50° to its shortest bond (to O)"}}}, "ground_state": {"method": "r²SCAN", "program": "dft", "energy_above_hull_meV_per_atom": 0, "magnetic_order": "antiferromagnetic"}, "notes_on_the_results": {"notes": ["No hyperfine field is given, since in our tests at Eu and Gd its contact part was 3 to 8 times the whole measured field.", "The remaining notes are on the crystal's structure and ground state.", "Without a U, the gap in r²SCAN of a compound with moments on an open d shell can be several times too narrow.", "The ground state leaves out spin–orbit coupling, which is strong on Ru, and can change or remove the moments, and with them the order and any gap."]}, "run_times": {"this_property": ["r²SCAN single point with electric field gradients (60 atoms, 72 k-points, spin-polarised): 8.4 min on 16 vCPUs (AMD EPYC)."]}}